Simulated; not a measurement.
{"formula": "Sr2Pt4Ga3Sb", "space_group": "P-4m2", "property": "Mössbauer parameters", "of": {"nucleus": "121Sb"}, "method": {"name": "r²SCAN", "program": "dft", "known_error": "In our tests its isomer shifts missed 16 measured ones by 0.5 mm/s on average, and its quadrupole couplings missed 83 measured ones of various elements, three of them Sb's, by 10% in the median."}, "notes": ["The parameters are for atoms at rest. Velocities are for the γ ray of 37.13 keV. The coupling is eQVzz, for the ground level's tabulated quadrupole moment Q of −543 mb (Stone, IAEA, INDC(NDS)-0833, 2021).", "The isomer shift is against InSb, from the density at the nucleus by a straight line that is fitted to the measured shifts of 16 sites. In our tests that line put InSb itself at +0.47 mm/s, and not at zero. How well it ranks similar crystals hasn't been tested.", "Spin–orbit coupling is left out, which can move the gradients at and beside Pt and Sb. In our tests it moved some heavy elements' by next to nothing, and Bi's in Bi₂Se₃ by over half."], "values": {"sites": {"Sb": {"isomer_shift_mm_per_s": 1.47, "quadrupole_coupling_mm_per_s": 4.9, "Vzz_1e21_V_per_m2": -11.2, "asymmetry": 0, "Vzz_axis": "along c"}}}, "structure": {"cell": {"a": 4.512, "c": 10.126}, "sites": [["Sr", "2g", 0, 0.5, 0.2406], ["Pt", "1a", 0, 0, 0], ["Pt", "1b", 0.5, 0.5, 0], ["Pt", "2g", 0, 0.5, 0.6341], ["Ga", "1c", 0.5, 0.5, 0.5], ["Ga", "2g", 0, 0.5, 0.8823], ["Sb", "1d", 0, 0, 0.5]], "relaxed_in": "r²SCAN", "starting_structure": "a calculated one from the Alexandria database"}, "ground_state": {"method": "r²SCAN", "program": "dft", "energy_above_hull_meV_per_atom": 34, "magnetic_order": "none"}, "notes_on_the_results": {"notes": ["By Löwdin's projections, Sb's valence shell holds 1.47 s and 3.31 p electrons, of which the p orbital along the axis of Vzz holds 1.19 electrons, and the two across it 1.06 each on average. These counts move charge from anions to cations, so they compare only between sites with like neighbours, and to about 0.03 electron. In our tests an imbalance of under 0.2 electron followed the gradient poorly. In a few test crystals an s electron was worth about −19 mm/s of shift, and a p electron +1."]}, "run_times": {"this_property": ["r²SCAN single point with electric field gradients, 2 runs (10 atoms): 16 s (968 k-points) and 25 s (1,960 k-points) on 16 vCPUs (AMD EPYC).", "r²SCAN single point (10 atoms, 432 k-points): 42 s on 4 vCPUs (AMD EPYC).", "Together these used 14 vCPU-minutes."]}}